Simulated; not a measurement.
{"formula": "HfCuGe2", "space_group": "P4/nmm", "property": "orbital make-up of the electronic states", "method": {"name": "r²SCAN, with Löwdin's projections of the states", "program": "our DFT code", "known_error": "In our tests on 61 crystals, our DFT code and VASP agreed within 0.05 eV on a centre and 1 point on a share nine times in ten, but another choice of orbitals often changes a share by 10 to 60% of itself, and typically moves a centre by 0.1 eV, or by 0.3 for an early metal's d and 0.7 for a metal's p."}, "notes": ["Our DFT code projects the states on free atoms' orbitals, made orthogonal by Löwdin's method, and our own script averages over energy, so counts and shares are approximate.", "A shell's centre is the mean energy of the middle 80% of its filled states, over all its element's atoms, and its marks are the means around their 10% and 90% points. Its count includes its share of the bonds, so a formally empty shell has one too.", "Energies are from the Fermi level, and states are counted down to −12 eV, or −17 for Hf 5d, Ge 4s and Ge 4p. A shell may have gaps between its marks, so its centre is a mean and needn't be a level. Weight in a distant band can pull a mark far out, and the centre too.", "Densities of states are of both spins, and are converged to about 5%, except beside narrow peaks and in dips. Those at the Fermi level are averaged over about 0.1 eV, so beside a steep edge they take in its tail.", "The rest of the states lies in shells that aren't named, such as most elements' outer s, or in no orbital, as between the atoms. Most metals' empty p shells aren't projected on, so their neighbours' counts and shares take in part of that weight.", "These states are calculated without spin–orbit coupling, which would split Hf 5d."], "values": {"filled_shells": {"Hf 5d": {"electrons_per_atom": 3.3, "centre_eV": -2.6, "lower_mark_eV": -7.8, "upper_mark_eV": -0.4}, "Cu 3d": {"electrons_per_atom": 9.7, "centre_eV": -3.41, "lower_mark_eV": -4.6, "upper_mark_eV": -2.1}, "Ge 4s": {"electrons_per_atom": 1.4, "centre_eV": -8.83, "lower_mark_eV": -11.4, "upper_mark_eV": -3.7}, "Ge 4p": {"electrons_per_atom": 2.9, "centre_eV": -3.35, "lower_mark_eV": -7.5, "upper_mark_eV": -0.9}}, "states_at_the_fermi_level_per_eV_per_atom": 0.36, "mean_states_per_eV_per_atom_in_ranges_from_the_fermi_level": {"−1.5 to 0 eV": 0.51, "−0.3 to 0 eV": 0.44, "0 to 0.3 eV": 0.27, "0 to 1.5 eV": 0.21}, "shares_at_the_fermi_level_percent": {"Hf 5d": 47, "Ge 4p": 34, "Cu 3d": 9, "Ge 4s": 3, "the rest": 7}, "states_at_the_fermi_level_per_eV_per_atom_of_its_element": {"Hf 5d": 0.68, "Cu 3d": 0.13, "Ge 4s": 0.019, "Ge 4p": 0.25}}, "structure": {"origin_choice": 2, "cell": {"a": 3.766, "c": 9.101}, "sites": [["Hf", "2c", 0.25, 0.25, 0.2627], ["Cu", "2a", 0.75, 0.25, 0], ["Ge", "2b", 0.75, 0.25, 0.5], ["Ge", "2c", 0.25, 0.25, 0.8256]], "relaxed_in": "r²SCAN", "starting_structure": "a calculated one from the Materials Project"}, "ground_state": {"method": "r²SCAN", "program": "our DFT code", "energy_above_hull_meV_per_atom": 0, "magnetic_order": "none"}, "notes_on_the_results": {"notes": ["Within 1.5 eV of the Fermi level the density of states, per eV and atom and averaged over about 0.1 eV, is highest (0.73) at the lower end of that range. Within 1.5 eV of the Fermi level it is lowest (0.14) at +1.15 eV."]}, "run_times": {"this_property": ["Our DFT code, r²SCAN single point with density of states (8 atoms, 400 k-points, 2,312-point k-mesh for the density of states): 18 s on 16 vCPUs (AMD EPYC)."]}}